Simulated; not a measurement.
{"formula": "CsBe2VF8", "space_group": "R-3", "property": "band gap", "method": {"name": "HSE06, without phonons or spin–orbit coupling", "program": "dft", "known_error": "In our tests on 44 magnetic insulators of 3d metals, HSE06 missed the measured gap, mostly an edge of absorption, by 0.7 eV on average, and was usually too wide."}, "notes": ["The least direct gap is taken within one spin.", "Excitations within a partly filled d shell can absorb light far below this gap.", "Coordinates of k are in the reciprocal axes of the conventional cell.", "The remaining notes are on the crystal's structure and ground state.", "r²SCAN+U can choose the wrong magnetic order, or give one to a crystal that really has none."], "caution": "The crystal's structure or ground state is in some doubt; see the notes after the results.", "structure": {"cell": {"a": 4.906, "c": 25.697}, "sites": [["Cs", "3a", 0, 0, 0], ["Be", "6c", 0, 0, 0.2328], ["V", "3b", 0, 0, 0.5], ["F", "6c", 0, 0, 0.2907], ["F", "18f", 0.0139, 0.3921, 0.8775]], "relaxed_in": "r²SCAN+U (U = 1 eV on V)", "starting_structure": "a calculated one from the Alexandria database"}, "values": {"band_gap_eV": 3.8, "gap_type": "indirect, but nearly direct", "valence_top_at": "zone-boundary point k = (0.5, 0, 0.5)", "conduction_bottom_at": "Γ", "least_direct_gap_eV": 3.82, "least_direct_gap_at": "zone-boundary point k = (0, 0.5, 1)", "sizes_of_the_largest_moments_within_atomic_spheres_μB": {"V": 1.56}}, "ground_state": {"method": "r²SCAN+U", "program": "dft", "energy_above_hull_meV_per_atom": 5, "band_gap_eV": 1.94, "magnetic_order": "ferromagnetic", "kind_of_order_is_decided_in_this_method": false}, "notes_on_the_results": {"notes": ["Both edges belong to the majority spin.", "The remaining notes are on the crystal's structure and ground state.", "The magnetic order is undecided, since the lowest states are too close to rank with confidence."]}, "run_times": {"this_property": ["HSE06 single point with band energies (12 atoms, 49 k-points, bands at 3 k-points, spin-polarised): 43 s on 16 vCPUs (Intel Xeon)."]}}